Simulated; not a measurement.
{"formula": "Cs3VO(CO3)(O2)2", "space_group": "Cm", "property": "spin–orbit splittings at the band edges", "method": {"name": "r²SCAN with spin–orbit coupling", "program": "dft", "known_error": "In our tests on 11 semiconductors with no atom heavier than tellurium, r²SCAN's split-off energies were typically 5% under the measured ones (in Carrier and Wei, arXiv:cond-mat/0403409), while its gaps are usually too narrow, and its spin splittings have had only one test against measurement (Sakano et al., arXiv:1205.3005)."}, "notes": ["The bands, and so the gap, were made self-consistent with spin–orbit coupling, with no atom moved.", "Coordinates of k are in the reciprocal axes of the conventional cell.", "The remaining notes are on the crystal's structure and ground state.", "In a chromate or an alkali metal's vanadate, the gap in r²SCAN can be too wide, as four were by 15 to 23% in our tests."], "values": {"r²SCAN_gap_without_the_coupling_eV": 2.64, "r²SCAN_gap_with_the_coupling_eV": 2.64, "valence_top_at": "near k = (0, 0.83, 0)", "conduction_bottom_at": "zone-boundary point k = (1, 0, −0.5)", "valence_spin_splitting_meV": 6, "valence_spin_splitting_coefficient_α_eV_Å": "under 0.05", "conduction_spin_splitting_meV": 0, "conduction_spin_splitting_coefficient_α_eV_Å": "under 0.05"}, "structure": {"cell": {"a": 9.45, "b": 10.113, "c": 6.18, "beta": 123.3}, "sites": [["Cs", "2a", 0, 0, 0], ["Cs", "4b", 0.0321, 0.2808, 0.5468], ["V", "2a", 0.4038, 0, 0.9144], ["C", "2a", 0.7264, 0, 0.2418], ["O", "2a", 0.3001, 0, 0.6001], ["O", "2a", 0.634, 0, 0.3353], ["O", "2a", 0.6404, 0, 0.9857], ["O", "2a", 0.8855, 0, 0.3765], ["O", "4b", 0.2978, 0.127, -0.003], ["O", "4b", 0.4258, 0.1896, 0.9728]], "relaxed_in": "r²SCAN", "starting_structure": "a measured one from the Crystallography Open Database"}, "ground_state": {"method": "r²SCAN", "program": "dft", "energy_above_hull_meV_per_atom": 48, "magnetic_order": "none"}, "notes_on_the_results": {"notes": ["Without the coupling, neither edge is a threefold level that lies clear of the other bands, so no split-off energy is given.", "Spins at the valence edge: the band's two branches lie 6.0 meV apart. The edge lies 0.104 Å⁻¹ from the zone-boundary point k = (0, 1, 0), where time reversal makes them meet, and 2.1 meV higher than the band there. Near that point they have no splitting that is linear in k, or one with a coefficient under 0.05 eV Å. The fit gives about 0.030, which is too small to be resolved here.", "Spins at the conduction edge: the band's two branches lie within 1 meV of each other. Near the zone-boundary point k = (1, 0, −0.5) they have no splitting that is linear in k, or one with a coefficient under 0.05 eV Å. The fit gives about 0.008, which is too small to be resolved here."]}, "run_times": {"this_property": ["r²SCAN+SOC single point with band energies (13 atoms, 36 k-points, with a search for the band edges over many further k-points): 31 s on 16 vCPUs (AMD EPYC)."]}}